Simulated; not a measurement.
{"series": "surface segregation, as the crystal changes (dopant: Sn; its sublattice: cation sites; face: (0001)-2×2 with metal adatoms; cover: none)", "what_changes": "the crystal", "about": "These values are gathered from the members' own records, and the series may have further members that aren't given here. A pair of members is compared in the methods that have both. The methods disagree on it if two put it in opposite orders, each by more than any stated margin, and it's otherwise too close to tell if one is within that margin. Signs are counted likewise. A percentage is null where the mean size is within the margin. Agreement between methods doesn't show that they're right.", "quantities": [{"quantity": "the segregation energy from a deep layer to the lowest site in the outermost layer of the atoms that it replaces, with any cover left in place, in eV", "methods_and_checks": ["Plane-wave PAW DFT on slabs in the DFT code, with no zero-point terms. The structures were relaxed with r²SCAN+rVV10, and any other method is a single point on those. This sort of step missed our check against measurements. Against 6 measured segregation enthalpies on Si(001) and Ge(001), r²SCAN+rVV10 was off by 0.29 eV on average (53% of their mean size), and too low in 4. On the same structures the error was 0.30 eV (53%) in HSE06-D3(BJ), 0.26 eV (47%) in rev-vdW-DF2, 0.28 eV (51%) in RPBE. Of 9 differences over 0.3 eV between those cases, r²SCAN+rVV10 had the right sign in 8, and was off by 0.39 eV (72%) on average. The references are all one laboratory's, from growth that may not have reached equilibrium, and no compound was checked. RPBE has no dispersion term, so can put a state that dispersion binds, as it does a large adsorbed molecule, far too high. The methods' agreement is therefore also counted without it. "], "members": [{"member": "GaN", "note": "Its own record lists a doubt.", "r²SCAN+rVV10": -3.11, "HSE06-D3(BJ)": -3.35, "rev-vdW-DF2": -2.7, "RPBE": -2.77}, {"member": "InN", "note": "Its own record lists a doubt.", "r²SCAN+rVV10": -0.43, "HSE06-D3(BJ)": -0.52, "rev-vdW-DF2": -0.23, "RPBE": -0.15}], "agreement": {"margin": 0.03, "all methods but RPBE": {"on_each_member's_sign": {"agree": 2, "disagree": 0}, "on_each_pair's_order": {"agree": 1, "disagree": 0}}, "all methods": {"on_each_member's_sign": {"agree": 2, "disagree": 0}, "on_each_pair's_order": {"agree": 1, "disagree": 0}}, "HSE06-D3(BJ) against r²SCAN+rVV10": {"on_each_member's_sign": {"agree": 2, "disagree": 0}, "on_each_pair's_order": {"agree": 1, "disagree": 0}, "mean_difference": -0.165, "mean_absolute_difference_as_percent_of_the_mean_size": 9.3, "mean_absolute_difference_in_changes_between_members_as_percent_of_their_mean_size": 5.6}, "rev-vdW-DF2 against r²SCAN+rVV10": {"on_each_member's_sign": {"agree": 2, "disagree": 0}, "on_each_pair's_order": {"agree": 1, "disagree": 0}, "mean_difference": 0.305, "mean_absolute_difference_as_percent_of_the_mean_size": 17.2, "mean_absolute_difference_in_changes_between_members_as_percent_of_their_mean_size": 7.8}, "RPBE against r²SCAN+rVV10": {"on_each_member's_sign": {"agree": 2, "disagree": 0}, "on_each_pair's_order": {"agree": 1, "disagree": 0}, "mean_difference": 0.31, "mean_absolute_difference_as_percent_of_the_mean_size": 17.5, "mean_absolute_difference_in_changes_between_members_as_percent_of_their_mean_size": 2.2}}}, {"quantity": "the segregation energy from a deep layer to the lowest site in the second outermost layer of the atoms that it replaces, with any cover left in place, in eV", "methods_and_checks": ["Plane-wave PAW DFT on slabs in the DFT code, with no zero-point terms. The structures were relaxed with r²SCAN+rVV10, and any other method is a single point on those. This sort of step missed our check against measurements. Against 6 measured segregation enthalpies on Si(001) and Ge(001), r²SCAN+rVV10 was off by 0.29 eV on average (53% of their mean size), and too low in 4. On the same structures the error was 0.30 eV (53%) in HSE06-D3(BJ), 0.26 eV (47%) in rev-vdW-DF2, 0.28 eV (51%) in RPBE. Of 9 differences over 0.3 eV between those cases, r²SCAN+rVV10 had the right sign in 8, and was off by 0.39 eV (72%) on average. The references are all one laboratory's, from growth that may not have reached equilibrium, and no compound was checked. RPBE has no dispersion term, so can put a state that dispersion binds, as it does a large adsorbed molecule, far too high. The methods' agreement is therefore also counted without it. "], "members": [{"member": "GaN", "note": "Its own record lists a doubt. The program warned of one of its states in rev-vdW-DF2.", "r²SCAN+rVV10": -2.14, "HSE06-D3(BJ)": -2.3, "rev-vdW-DF2": -1.91, "RPBE": -1.94}, {"member": "InN", "note": "Its own record lists a doubt.", "r²SCAN+rVV10": -0.56, "HSE06-D3(BJ)": -0.61, "rev-vdW-DF2": -0.53, "RPBE": -0.49}], "agreement": {"margin": 0.03, "all methods but RPBE": {"on_each_member's_sign": {"agree": 2, "disagree": 0}, "on_each_pair's_order": {"agree": 1, "disagree": 0}}, "all methods": {"on_each_member's_sign": {"agree": 2, "disagree": 0}, "on_each_pair's_order": {"agree": 1, "disagree": 0}}, "HSE06-D3(BJ) against r²SCAN+rVV10": {"on_each_member's_sign": {"agree": 2, "disagree": 0}, "on_each_pair's_order": {"agree": 1, "disagree": 0}, "mean_difference": -0.105, "mean_absolute_difference_as_percent_of_the_mean_size": 7.8, "mean_absolute_difference_in_changes_between_members_as_percent_of_their_mean_size": 7.0}, "rev-vdW-DF2 against r²SCAN+rVV10": {"on_each_member's_sign": {"agree": 2, "disagree": 0}, "on_each_pair's_order": {"agree": 1, "disagree": 0}, "mean_difference": 0.13, "mean_absolute_difference_as_percent_of_the_mean_size": 9.6, "mean_absolute_difference_in_changes_between_members_as_percent_of_their_mean_size": 12.7}, "RPBE against r²SCAN+rVV10": {"on_each_member's_sign": {"agree": 2, "disagree": 0}, "on_each_pair's_order": {"agree": 1, "disagree": 0}, "mean_difference": 0.135, "mean_absolute_difference_as_percent_of_the_mean_size": 10.0, "mean_absolute_difference_in_changes_between_members_as_percent_of_their_mean_size": 8.2}}}]}